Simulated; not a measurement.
{"formula": "CrWN2", "space_group": "Amm2", "property": "surface energy and work function", "of": {"face": "(0 1 1)", "terminations": ["2 N, with W at 0.82 Å beneath it as cut", "Cr, with W at 0.36 Å beneath it as cut"]}, "method": {"name": "r²SCAN on a slab", "program": "dft", "known_error": "In our r²SCAN tests on four faces of Fe and Ni, work functions were 0.25 to 1.0 eV too low, and Fe's mean surface energy matched measurement; other magnets' are untested."}, "notes": ["The slab was started in the crystal's magnetic order, and no other was tried at the face.", "The surface stress is rough: in our test on one face of a metal, it went from 0.8 to 1.9 N/m with the mesh and the thickness.", "The moments are sizes, for each element's outermost atoms, however deep those lie. Each is within a sphere whose radius is about 0.4 of its atom's shortest bond, so a change in that bond at the face changes the value by that alone.", "The slab's two sides differ, so its energy and stress are their means, and any pair of numbers is in the order of the terminations.", "The slab is bare and stoichiometric. A learned potential (PET-OMat) chose its cut and starting positions, from which r²SCAN relaxed it, with its middle held. A reconstruction may have been missed, and no other thickness was tried.", "The values leave out spin–orbit coupling.", "The remaining notes are on the crystal's structure and ground state.", "r²SCAN can give a metal moments that are too large, or that the real one lacks, and can choose the wrong order."], "caution": "Some of these results are doubtful; see the notes after them.", "structure": {"cell": {"a": 5.594, "b": 2.855, "c": 5.096}, "sites": [["Cr", "2a", 0, 0, 0], ["W", "2b", 0.5, 0, 0.1444], ["N", "4c", 0.2707, 0, 0.4738]], "relaxed_in": "r²SCAN", "starting_structure": "a calculated one from the Materials Project", "slab": {"atoms": 40, "thickness_A": 12.5, "surface_cell": {"a": 5.59, "b": 5.84, "gamma": 90.0}}}, "values": {"mean_surface_energy_J_per_m2": 2.93, "work_function_eV": [5.22, 4.96], "mean_tensile_surface_stress_averaged_over_directions_N_per_m": 7.4, "outer_atoms_move_out_from_slab_middle_A": [{"N": -0.16}, {"Cr": 0.16}], "moment_within_spheres_of_topmost_atoms_μB": [{"Cr": 2.55}, {"Cr": 2.94}], "their_moment_within_spheres_in_the_crystal_μB": [{"Cr": 2.84}, {"Cr": 2.84}]}, "ground_state": {"method": "r²SCAN", "program": "dft", "energy_above_hull_meV_per_atom": 46, "magnetic_order": "antiferromagnetic"}, "notes_on_the_results": {"notes": ["Relaxing forms new Cr–N bonds of 2.02 Å in place of severed ones.", "It moves Cr atoms by up to 1.2 Å, so the values are of a face that has rearranged, and may no longer end as it was cut.", "The cut breaks 12.2 Cr–Cr (2.86 to 2.92 Å), 12.2 Cr–N (2.09 Å), 12.2 W–N (2.11 Å) and 12.2 W–W (2.86 to 2.92 Å) bonds per nm², for the two new faces together.", "The remaining notes are on the crystal's structure and ground state.", "The crystal's relaxation began in space group R3m with 4 atoms in the primitive cell, and didn't keep that symmetry.", "The ground state's bands, in r²SCAN, touch or overlap only slightly, and that functional can close a real gap."]}, "run_times": {"this_property": ["The learned potential PET-OMat, first guess at the structure, which DFT may not use (8 atoms): 11 s on 4 vCPUs (Intel Xeon).", "The learned potential PET-OMat, screening and relaxations of candidate slabs, 3 runs (at most 96 atoms): from 41 s (1 face) to 3.0 min (12 faces) on 16 vCPUs, summing to 5.3 min.", "r²SCAN relaxation in a fixed cell, 3 runs (spin-polarised, cell with vacuum): from 2.0 min (16 atoms, 104 k-points, 15 steps) to 11 min (40 atoms, 49 k-points, 17 steps) on 16 vCPUs, summing to 17 min.", "r²SCAN single point, 6 runs (spin-polarised): from 20 s (8 atoms, 2,508 k-points) to 3.5 min (48 atoms, 100 k-points, cell with vacuum) on 16 vCPUs, summing to 7.9 min.", "Together these used 7.9 vCPU-hours.", "These runs were for 3 cuts of its faces together."]}}